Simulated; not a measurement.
{"material": "Ti₅Si₃ on c-BN(110)", "family": "contacts to nitride semiconductors", "design": {"semiconductor": "c-BN", "face": "(110)", "contact": "Ti5Si3"}, "name": "Ti₅Si₃ on c-BN(110)", "semiconductor": "c-BN", "semiconductor_face": "(110)", "contact": "Ti5Si3", "contact_structure": "Mn₅Si₃ type", "contact_space_group": "P6_3/mcm", "spin": "none, so any magnetic order is left out", "terminating_element": null, "segregated_element": null, "method": "Periodic cells of alternating semiconductor and contact, each with two interfaces and its own orientation of the contact, which takes the strain. The learned potential PET-MAD chose each cell's endings and arrangement. Our DFT code then relaxed all but the semiconductor's middle in r²SCAN (PAW, 480 eV). A barrier joins r²SCAN's Fermi level to the bulk's HSE06 band edges through the electrostatic potential in that middle, with spin–orbit coupling in the valence edge. It and the interface energy are means of the cell's two interfaces. The interface energy is against the bulk semiconductor and the strained contact, whose strain energy is the learned potential's, at the chemical potentials given, which are in the middle of any range that is left free, and against the pure element for any added atoms. That with no reservoir has each cell at the potentials that favour it least, of those that the two crystals allow. A relaxation has settled once its forces are under 0.12 eV/Å and the next step promises under 0.03 eV, or once they are under 0.35 eV/Å and two steps have gained under 0.03 eV.", "check_against_measurements": {"summary": "This method failed its comparison with measurements on such contacts. Against published electron barriers of 13 contacts on GaN and AlN, it was 1.16 eV off (root mean square), though studies of n-type and p-type layers differ by more than that among themselves. Within one study, the difference between two contacts was 1.00 eV off, which is worse than the 0.42 eV of predicting none. AlGaN₂, BN, most compounds and interface energies are unchecked. That comparison came before the search was made to favour stoichiometric faces, and a rerun of most of its cases was still worse than predicting none. The calculated gaps of GaN and AlN are 3.15 and 5.61 eV, against a measured 3.43 (Liu et al., MRS Proceedings) and 6.02 (Physical Review B 82, 075208, 2010). So these values are this method's, and aren't known to be a real contact's.", "properties": {}}, "notes": ["with one cell, the barrier is that of the arrangement found, and another search could give a different one", "every interface is clean and at 0 K; the search lets the outer 3 to 4 Å of each crystal mix, which for a reactive metal can take up most or all of the contact, as that may be only 11 Å thick", "the search is short and can miss the lowest arrangement, and the barriers have no image lowering or band bending", "the k-mesh is shifted to leave out the zone's centre, so states at a band's very edge aren't sampled; a negative barrier means that the Fermi level lies in the band, and its size is rough", "VASP supplied the band edges' small steps from the k-mesh to the true extrema, and the spin–orbit shift", "in choosing the cells, any more or less N than a stoichiometric face has was priced at whichever end of the semiconductor's range of chemical potentials favours it least"], "electron_barrier_eV": 3.12, "hole_barrier_eV": 2.66, "hse06_band_gap_eV": 5.78, "interface_energy_J_per_m2": 2.88, "interface_energy_with_no_reservoir_J_per_m2": 3.35, "values_are": "means over the cells", "cells_without_a_result": 0, "barrier_standard_error_eV": 0.41, "barrier_standard_error_is": "from the difference between a cell's two interfaces", "chemical_potentials_against_the_elements_eV": {"B": -1.32, "N": -1.32, "Ti": -0.65, "Si": -1.08}, "cells": [{"contact_face": "(10-10)", "contact_strains_percent": [-0.0, -2.9], "area_angstrom2": 36.9, "formula": "B55N56Si16Ti28", "electron_barrier_eV": 3.12, "hole_barrier_eV": 2.66, "interface_energy_J_per_m2": 2.88, "rough_electron_barriers_at_the_semiconductors_upper_and_lower_faces_from_the_field_in_its_middle_eV": [3.54, 2.71], "k_mesh": [6, 4, 1], "largest_force_eV_per_angstrom": 0.325, "relaxation_settled": true, "thickest_mixed_layer_angstrom": 0.0, "contact_atoms": 44, "contact_atoms_over_3.6_angstrom_from_the_semiconductors": 32, "structure_from_the_learned_potential": {"lattice_angstrom": [[5.11, 0.0, 0.0], [0.0, 7.227, 0.0], [-1.286, 1.676, 36.019]], "species": ["Ti", "Ti", "Ti", "Ti", "Si", "Si", "Si", "Si", "Ti", "Ti", "Ti", "Ti", "N", "N", "B", "N", "N", "B", "B", "B", "N", "N", "N", "B", "B", "B", "B", "N", "N", "N", "B", "N", "B", "N", "B", "B", "N", "N", "N", "B", "B", "B", "B", "N", "N", "N", "N", "N", "B", "B", "B", "B", "N", "N", "N", "N", "B", "B", "B", "B", "N", "N", "N", "N", "B", "B", "B", "B", "N", "N", "N", "N", "B", "B", "B", "B", "N", "N", "N", "N", "B", "B", "B", "B", "N", "N", "N", "N", "B", "B", "B", "B", "B", "N", "N", "N", "B", "N", "B", "B", "B", "N", "N", "B", "B", "N", "N", "B", "B", "B", "N", "N", "N", "B", "B", "N", "B", "B", "N", "N", "B", "N", "N", "Ti", "Ti", "Ti", "Ti", "Si", "Si", "Si", "Si", "Ti", "Ti", "Ti", "Ti", "Si", "Si", "Ti", "Ti", "Ti", "Ti", "Ti", "Ti", "Si", "Si", "Si", "Si", "Ti", "Ti", "Ti", "Ti", "Si", "Si", "Ti", "Ti"], "cartesian_positions_angstrom": [[2.557, -0.021, -13.281], [0.004, 1.818, -13.266], [3.836, 4.515, -12.719], [1.288, 4.517, -12.719], [2.56, 2.26, -12.28], [0.005, 6.742, -12.268], [2.561, 6.039, -10.994], [5.121, 3.042, -10.973], [1.273, 0.873, -10.286], [3.85, 0.877, -10.286], [2.562, 3.752, -10.19], [0.005, 5.366, -10.045], [3.846, 4.426, -8.322], [1.261, 4.427, -8.324], [5.113, 0.056, -8.302], [1.286, 0.89, -8.25], [3.832, 0.891, -8.254], [2.56, 0.132, -8.177], [5.11, 3.68, -8.125], [2.553, 3.649, -8.085], [2.552, 6.282, -7.09], [-0.003, 6.283, -7.056], [5.115, 2.67, -7.039], [1.277, 5.416, -7.038], [3.829, 5.418, -7.039], [1.279, 1.79, -7.006], [3.837, 1.793, -7.012], [2.556, 2.675, -6.973], [3.824, 4.511, -5.754], [1.265, 4.511, -5.749], [-0.002, -0.018, -5.74], [3.833, 0.884, -5.749], [2.552, -0.01, -5.731], [1.271, 0.882, -5.745], [5.1, 3.614, -5.721], [2.546, 3.601, -5.701], [5.105, 2.702, -4.479], [2.55, 6.314, -4.478], [5.104, 6.318, -4.476], [3.832, 5.42, -4.46], [1.269, 5.422, -4.457], [1.275, 1.795, -4.457], [3.829, 1.793, -4.457], [2.552, 2.7, -4.453], [3.832, 4.517, -3.194], [3.832, 0.903, -3.194], [1.278, 4.517, -3.194], [1.278, 0.903, -3.194], [0.0, 0.0, -3.194], [0.0, 3.613, -3.194], [2.555, 0.0, -3.194], [2.555, 3.613, -3.194], [0.0, 6.323, -1.916], [0.0, 2.71, -1.916], [2.555, 6.323, -1.916], [2.555, 2.71, -1.916], [1.278, 1.807, -1.916], [1.278, 5.42, -1.916], [3.832, 1.807, -1.916], [3.832, 5.42, -1.916], [1.278, 0.903, -0.639], [1.278, 4.517, -0.639], [3.832, 0.903, -0.639], [3.832, 4.517, -0.639], [2.555, 3.613, -0.639], [2.555, 7.227, -0.639], [5.11, 3.613, -0.639], [5.11, 7.227, -0.639], [2.555, 2.71, 0.639], [2.555, 6.323, 0.639], [0.0, 2.71, 0.639], [0.0, 6.323, 0.639], [3.832, 5.42, 0.639], [3.832, 1.807, 0.639], [1.278, 5.42, 0.639], [1.278, 1.807, 0.639], [3.832, 4.517, 1.916], [3.832, 0.903, 1.916], [1.278, 4.517, 1.916], [1.278, 0.903, 1.916], [0.0, 0.0, 1.916], [0.0, 3.613, 1.916], [2.555, 0.0, 1.916], [2.555, 3.613, 1.916], [0.0, 6.323, 3.194], [0.0, 2.71, 3.194], [2.555, 6.323, 3.194], [2.555, 2.71, 3.194], [1.278, 1.807, 3.194], [1.278, 5.42, 3.194], [3.832, 1.807, 3.194], [3.832, 5.42, 3.194], [0.005, 0.005, 4.463], [3.83, 0.905, 4.47], [3.832, 4.514, 4.463], [1.277, 4.512, 4.472], [2.548, 0.007, 4.458], [1.275, 0.906, 4.467], [5.108, 3.609, 4.467], [2.559, 3.61, 4.465], [3.832, 1.815, 5.718], [2.56, 6.315, 5.727], [0.002, 6.314, 5.732], [1.281, 5.417, 5.727], [3.837, 5.42, 5.718], [2.555, 2.712, 5.754], [5.107, 2.71, 5.755], [1.278, 1.795, 5.778], [2.533, 0.022, 6.996], [0.027, 0.021, 7.0], [3.834, 4.521, 7.003], [3.834, 0.882, 7.02], [1.281, 0.866, 7.017], [2.558, 3.613, 7.037], [0.002, 3.613, 7.037], [1.279, 4.492, 7.057], [3.831, 1.939, 8.079], [1.278, 5.539, 8.146], [0.014, 6.316, 8.237], [2.544, 6.314, 8.233], [3.835, 5.491, 8.235], [2.644, 2.753, 8.309], [5.019, 2.752, 8.309], [1.28, 1.685, 9.244], [3.836, 3.449, 9.89], [5.1, 6.082, 10.213], [2.572, 6.078, 10.211], [1.28, 3.96, 10.703], [3.832, 1.068, 10.732], [1.284, 0.348, 11.969], [3.839, 4.77, 12.122], [-0.001, 2.536, 12.439], [2.562, 2.54, 12.442], [1.282, 5.251, 12.987], [3.832, 7.089, 13.013], [3.835, 1.817, 14.619], [1.28, 3.304, 14.613], [3.834, 4.455, 14.639], [1.278, 0.666, 14.583], [3.83, 7.108, 16.259], [1.274, 5.246, 16.253], [0.001, 2.568, 16.782], [2.556, 2.566, 16.782], [3.831, 4.774, 17.186], [1.276, 0.356, 17.165], [3.836, 1.164, 18.584], [1.279, 3.973, 18.582], [0.0, 6.182, 18.975], [2.554, 6.184, 18.976], [3.831, 3.498, 19.504], [1.279, 1.638, 19.494], [3.832, 5.442, 21.137], [1.277, 6.928, 21.13], [3.831, 0.86, 21.165], [1.274, 4.283, 21.159]]}, "structure_relaxed_in_r2scan": {"lattice_angstrom": [[5.11, 0.0, 0.0], [0.0, 7.227, 0.0], [-1.277, 1.609, 35.987]], "species": ["Ti", "Ti", "Ti", "Ti", "Si", "Si", "Si", "Si", "Ti", "Ti", "Ti", "Ti", "N", "N", "B", "N", "N", "B", "B", "B", "N", "N", "N", "B", "B", "B", "B", "N", "N", "N", "B", "N", "B", "N", "B", "B", "N", "N", "N", "B", "B", "B", "B", "N", "N", "N", "N", "N", "B", "B", "B", "B", "N", "N", "N", "N", "B", "B", "B", "B", "N", "N", "N", "N", "B", "B", "B", "B", "N", "N", "N", "N", "B", "B", "B", "B", "N", "N", "N", "N", "B", "B", "B", "B", "N", "N", "N", "N", "B", "B", "B", "B", "B", "N", "N", "N", "B", "N", "B", "B", "B", "N", "N", "B", "B", "N", "N", "B", "B", "B", "N", "N", "N", "B", "B", "N", "B", "B", "N", "N", "B", "N", "N", "Ti", "Ti", "Ti", "Ti", "Si", "Si", "Si", "Si", "Ti", "Ti", "Ti", "Ti", "Si", "Si", "Ti", "Ti", "Ti", "Ti", "Ti", "Ti", "Si", "Si", "Si", "Si", "Ti", "Ti", "Ti", "Ti", "Si", "Si", "Ti", "Ti"], "cartesian_positions_angstrom": [[2.556, 0.106, -13.295], [0.0, 1.897, -13.296], [3.833, 4.626, -12.687], [1.279, 4.627, -12.688], [2.554, 2.365, -12.289], [-0.0, 6.857, -12.243], [2.557, 6.156, -10.973], [5.114, 3.125, -11.001], [1.267, 0.992, -10.289], [3.842, 0.994, -10.289], [2.56, 3.829, -10.221], [0.002, 5.476, -10.035], [3.854, 4.462, -8.318], [1.255, 4.466, -8.317], [5.107, 0.066, -8.313], [1.284, 0.9, -8.238], [3.82, 0.899, -8.237], [2.551, 0.147, -8.15], [5.11, 3.71, -8.13], [2.553, 3.614, -8.157], [2.555, 6.3, -7.067], [-0.004, 6.306, -7.054], [5.11, 2.695, -7.03], [1.269, 5.43, -7.064], [3.837, 5.428, -7.068], [1.283, 1.813, -7.021], [3.826, 1.815, -7.021], [2.553, 2.703, -6.98], [3.827, 4.523, -5.751], [1.275, 4.521, -5.747], [0.001, -0.008, -5.761], [3.835, 0.897, -5.741], [2.556, 0.003, -5.736], [1.277, 0.896, -5.742], [5.105, 3.627, -5.727], [2.552, 3.619, -5.727], [5.112, 2.712, -4.47], [2.557, 6.324, -4.476], [5.111, 6.325, -4.477], [3.835, 5.425, -4.471], [1.278, 5.427, -4.469], [1.275, 1.803, -4.467], [3.836, 1.805, -4.466], [2.554, 2.709, -4.466], [3.832, 4.517, -3.194], [3.832, 0.903, -3.194], [1.278, 4.517, -3.194], [1.278, 0.903, -3.194], [0.0, 0.0, -3.194], [0.0, 3.613, -3.194], [2.555, 0.0, -3.194], [2.555, 3.613, -3.194], [0.0, 6.323, -1.916], [0.0, 2.71, -1.916], [2.555, 6.323, -1.916], [2.555, 2.71, -1.916], [1.278, 1.807, -1.916], [1.278, 5.42, -1.916], [3.832, 1.807, -1.916], [3.832, 5.42, -1.916], [1.278, 0.903, -0.639], [1.278, 4.517, -0.639], [3.832, 0.903, -0.639], [3.832, 4.517, -0.639], [2.555, 3.613, -0.639], [2.555, 7.227, -0.639], [5.11, 3.613, -0.639], [5.11, 7.227, -0.639], [2.555, 2.71, 0.639], [2.555, 6.323, 0.639], [0.0, 2.71, 0.639], [0.0, 6.323, 0.639], [3.832, 5.42, 0.639], [3.832, 1.807, 0.639], [1.278, 5.42, 0.639], [1.278, 1.807, 0.639], [3.832, 4.517, 1.916], [3.832, 0.903, 1.916], [1.278, 4.517, 1.916], [1.278, 0.903, 1.916], [0.0, 0.0, 1.916], [0.0, 3.613, 1.916], [2.555, 0.0, 1.916], [2.555, 3.613, 1.916], [0.0, 6.323, 3.194], [0.0, 2.71, 3.194], [2.555, 6.323, 3.194], [2.555, 2.71, 3.194], [1.278, 1.807, 3.194], [1.278, 5.42, 3.194], [3.832, 1.807, 3.194], [3.832, 5.42, 3.194], [0.002, 0.008, 4.466], [3.832, 0.909, 4.466], [3.829, 4.515, 4.468], [1.273, 4.521, 4.472], [2.551, 0.007, 4.468], [1.276, 0.908, 4.471], [5.109, 3.613, 4.476], [2.548, 3.614, 4.476], [3.83, 1.825, 5.725], [2.557, 6.325, 5.727], [0.006, 6.326, 5.726], [1.282, 5.434, 5.729], [3.836, 5.434, 5.739], [2.551, 2.714, 5.753], [5.109, 2.714, 5.754], [1.276, 1.805, 5.794], [2.528, 0.026, 7.014], [0.032, 0.03, 7.014], [3.833, 4.526, 7.014], [3.833, 0.884, 7.021], [1.281, 0.878, 7.023], [2.564, 3.619, 7.047], [-0.007, 3.619, 7.049], [1.278, 4.494, 7.044], [3.835, 1.925, 8.082], [1.281, 5.542, 8.126], [0.015, 6.316, 8.24], [2.546, 6.315, 8.241], [3.836, 5.475, 8.256], [2.66, 2.755, 8.309], [5.01, 2.755, 8.31], [1.28, 1.709, 9.224], [3.835, 3.48, 9.892], [5.093, 6.111, 10.239], [2.578, 6.108, 10.24], [1.278, 4.0, 10.737], [3.832, 1.079, 10.79], [1.282, 0.43, 11.915], [3.837, 4.816, 12.126], [-0.006, 2.589, 12.457], [2.565, 2.592, 12.457], [1.281, 5.341, 13.024], [3.836, 7.12, 13.057], [3.834, 1.849, 14.624], [1.28, 3.361, 14.616], [3.835, 4.465, 14.64], [1.28, 0.741, 14.581], [3.834, 7.152, 16.262], [1.279, 5.288, 16.259], [0.001, 2.613, 16.776], [2.558, 2.612, 16.776], [3.834, 4.818, 17.18], [1.279, 0.401, 17.158], [3.834, 1.206, 18.586], [1.279, 4.016, 18.582], [0.003, 6.226, 18.977], [2.556, 6.226, 18.977], [3.834, 3.542, 19.49], [1.279, 1.677, 19.49], [3.834, 5.473, 21.131], [1.279, 6.977, 21.128], [3.834, 0.863, 21.158], [1.279, 4.361, 21.14]]}}], "notes_on_the_results": {"notes": ["the search could add or remove atoms at the chemical potentials given, as if from a reservoir, and the interface energy includes what that gained; had the two crystals been their only source, with pure elements left over, the same cells would give 3.35 J/m², or less if those elements reacted in turn"]}, "run_times": ["structure search with the learned potential PET-MAD (155 atoms): 1,032 s on 16 vCPUs (AMD EPYC).", "r²SCAN relaxation in our DFT code (155 atoms): 300 s on 16 vCPUs (AMD EPYC).", "r²SCAN single point in our DFT code (155 atoms): 337 s on 16 vCPUs (AMD EPYC)."]}